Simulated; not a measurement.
{"formula": "C6H6N2O5", "space_group": "P-1", "property": "band gap", "method": {"name": "HSE06, without phonons or spin–orbit coupling, but for the values that name the coupling", "program": "dft", "known_error": ""}, "notes": ["HSE06's band edges were sought on its k-mesh, at points where the ground state's bands lie at or near their edges, and where its own levels pointed to a narrower gap. So a place that symmetry doesn't fix is usually taken from those bands, and is only rough.", "Coordinates of k are in the reciprocal axes of the conventional cell."], "values": {"band_gap_eV": 3.85, "gap_type": "indirect, but nearly direct", "valence_top_at": "zone-boundary point k = (0, 0, 0.5)", "conduction_bottom_at": "near k = (0.03, 0.26, −0.25)", "least_direct_gap_eV": 3.87, "least_direct_gap_at": "near k = (0.03, 0.26, −0.25)", "band_gap_with_spin_orbit_eV": 3.85}, "structure": {"cell": {"a": 6.821, "b": 7.254, "c": 7.733, "alpha": 80.79, "beta": 74.28, "gamma": 68.97}, "sites": [["C", "2i", 0.0663, 0.2784, 0.2964], ["C", "2i", 0.0931, 0.5724, 0.774], ["C", "2i", 0.1894, 0.8331, 0.835], ["C", "2i", 0.219, 0.3302, 0.3722], ["C", "2i", 0.2271, 0.6303, 0.8424], ["C", "2i", 0.3283, 0.907, 0.9058], ["H", "2i", 0.1079, 0.4187, 0.7731], ["H", "2i", 0.2969, 0.8789, 0.3709], ["H", "2i", 0.3565, 0.5254, 0.8994], ["H", "2i", 0.3544, 0.6466, 0.3985], ["H", "2i", 0.3874, 0.1357, 0.9361], ["H", "2i", 0.4482, 0.2204, 0.5034], ["O", "2i", 0.2141, 0.5022, 0.3593], ["O", "2i", 0.2842, 0.0981, 0.8875], ["O", "2i", 0.349, 0.1796, 0.4462], ["O", "2i", 0.4075, 0.7541, 0.4012], ["O", "2i", 0.4733, 0.7901, 0.9744], ["N", "2i", 0.0325, 0.9705, 0.7677], ["N", "2i", 0.094, 0.0864, 0.298]], "relaxed_in": "r²SCAN+rVV10", "starting_structure": "a measured one from the Crystallography Open Database"}, "ground_state": {"method": "r²SCAN+rVV10", "program": "dft", "energy_above_hull_meV_per_atom": 223, "band_gap_eV": 2.62, "magnetic_order": "none"}, "notes_on_the_results": {"notes": ["At their nearest, the two edges' k-points lie 0.30 Å⁻¹ apart.", "Spin–orbit coupling doesn't change the gap in r²SCAN on this structure, and so is taken not to change HSE06's.", "The remaining notes are on the crystal's structure and ground state.", "Its volume ends 8% smaller than in the measured structure from which it began. The calculation leaves out thermal and zero-point expansion."]}, "run_times": {"this_property": ["HSE06 single point with band energies (38 atoms, 36 k-points, bands at 9 k-points): 40 s on 16 vCPUs (AMD EPYC).", "r²SCAN single point, 2 runs (38 atoms): 22 s (36 k-points) and 62 s (120 k-points) on 4 vCPUs (Intel Xeon Platinum 8488C).", "r²SCAN single point with band energies, 2 runs (38 atoms, 36 k-points): 29 s (bands at 75 k-points) and 36 s (bands at 125 k-points) on 4 vCPUs (Intel Xeon 6975P-C).", "r²SCAN+SOC single point with band energies (38 atoms, 36 k-points, with a search for the band edges over many further k-points): 21 s on 16 vCPUs (AMD EPYC).", "Together these used 26 vCPU-minutes.", "Of these, the runs added for a study of the band edges with spin–orbit coupling (methods run: r²SCAN, r²SCAN+SOC) used 16 vCPU-minutes.", "A calculation may also rest on runs that weren't added for it."]}}